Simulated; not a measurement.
{"formula": "NiVTe4", "space_group": "P2/m", "property": "relaxed structure and formation energy", "method": {"name": "r²SCAN+rVV10", "program": "dft", "known_error": "On layered crystals in our tests, it missed measured formation enthalpies by 0.08 eV per atom and volumes by 1.9% on average. Its competing phases and elements may have used any of our builds. Put on one zero, their energies agreed within 0.13 meV per atom in nine of ten, but about one magnetic run in fifty ended in another state."}, "notes": ["A learned potential took the relaxation's first steps, and DFT finished it. No distortion of lower symmetry was looked for, except any that an order of spins or orbitals brings, so the crystal may be unstable against one.", "The values with spin–orbit coupling rest on a further run, with no atom moved and the spins started along c. All the others leave it out.", "The hull is built from a list of measured and predicted phases of these elements, in the same method. Most of those were relaxed by a learned potential and then loosely by DFT, which in a few left the potential's cell as it was.", "In our tests the cohesive energies of 22 transition metals missed by 0.4 eV per atom on average, and a compound carries its elements' errors in proportion.", "The states at the Fermi level are averaged over about 0.1 eV.", "A label such as Te1 counts that element's sites, in the structure's order.", "The formation energy is relative to ferromagnetic fcc Ni, bcc V and trigonal Te.", "Our list of phases has no other structure of this formula, so none was compared.", "r²SCAN+rVV10 can give a metal moments that are too large, or that the real one lacks, and can choose the wrong order."], "caution": "Some of these results are doubtful; see the notes after them.", "values": {"formation_energy_eV_per_atom": -0.311, "energy_above_hull_meV_per_atom": 85, "cohesive_energy_eV_per_atom": 3.62, "band_gap_eV": 0.0, "states_at_fermi_level_per_eV_per_atom": 0.34, "unenhanced_sommerfeld_coefficient_mJ_per_K2_per_mol_of_atoms": 0.8, "density_g_per_cm3": 6.95, "volume_Å3_per_atom": 24.67, "magnetic_order": "antiferromagnetic", "kind_of_order_is_decided_in_this_method": true, "net_moment_μB_per_formula_unit": 0.0, "formation_energy_with_spin_orbit_eV_per_atom": -0.313, "band_gap_with_spin_orbit_eV": 0.0, "states_at_fermi_level_with_spin_orbit_per_eV_per_atom": 0.37, "dimensions_of_bonding": 2, "is_polar": false, "nearest_neighbours_Å": {"Ni–Te": 2.54, "V–Te": 2.7}, "neighbours": {"Ni": "6 Te (4 at 2.54 and 2 at 2.68 Å) [NiTe₆ octahedron, angles 85 to 95°]", "V": "6 Te (2 at 2.70 and 4 at 2.72 Å) [VTe₆ octahedron, angles 84 to 96°]", "Te1": "1 Ni at 2.68 Å and 2 V at 2.72 Å", "Te2": "2 Ni at 2.54 Å and 1 V at 2.70 Å"}, "shortest_distances_of_other_pairs_Å": {"Ni–Ni": 3.74, "V–V": 3.74, "Ni–V": 3.88}, "lowest_mixture_of_other_formulas": [{"formula": "NiTe2", "space_group": "P-3m1", "share_of_atoms": 0.5, "formation_energy_eV_per_atom": -0.245, "structure_is_from": "the Materials Project"}, {"formula": "VTe2", "space_group": "Pa-3", "share_of_atoms": 0.5, "formation_energy_eV_per_atom": -0.547, "structure_is_by_analogy": true}], "energy_above_that_mixture_meV_per_atom": 85}, "structure": {"cell": {"a": 6.792, "b": 3.744, "c": 5.825, "beta": 87.89}, "sites": [["Ni", "1a", 0, 0, 0], ["V", "1e", 0.5, 0.5, 0], ["Te", "2m", 0.3303, 0, 0.7332], ["Te", "2n", 0.1481, 0.5, 0.2323]], "relaxed_in": "r²SCAN+rVV10", "before_relaxation": {"source": "a calculated one from the Alexandria database", "space_group": "P2/m", "cell": {"a": 6.629, "b": 3.681, "c": 6.644, "beta": 106.25}, "sites": [["Ni", "1a", 0, 0, 0], ["V", "1e", 0.5, 0.5, 0], ["Te", "2m", 0.2516, 0, 0.7511], ["Te", "2n", 0.2225, 0.5, 0.2322]]}}, "notes_on_the_results": {"notes": ["The crystal's relaxation moved far from the starting structure.", "Through its 6 Te, Ni shares edges with 2 Ni and 4 V. Through its 6 Te, V shares edges with 4 Ni and 2 V.", "The strongest bonds, judged by their lengths, form layers, and the shortest contact between those is Te–Te at 3.50 Å."]}, "run_times": {"relaxation_and_ground_state": ["The learned potential PET-OMat, first guess at the structure, which DFT may not use (6 atoms): 10 s on 4 vCPUs (Intel Xeon).", "r²SCAN+rVV10 single point, 2 runs (6 atoms): 7 s (60 k-points, spin-polarised) and 11 s (294 k-points, light settings) on 4 vCPUs (AMD EPYC).", "r²SCAN+rVV10 single point, 36 runs (spin-polarised, light settings): from 6 s (6 atoms, 294 k-points) to 40 s (12 atoms, 144 k-points) on 16 vCPUs, summing to 7.9 min.", "r²SCAN+rVV10 relaxation, 11 runs (spin-polarised): from 24 s (6 atoms, 280 k-points, 8 steps) to 99 s (24 atoms, 140 k-points, 5 steps) on 16 vCPUs (AMD EPYC), summing to 7.8 min.", "r²SCAN+rVV10 single point with band energies (12 atoms, 280 k-points, bands at 228 k-points, spin-polarised): 30 s on 16 vCPUs (AMD EPYC).", "r²SCAN+rVV10 single point with density of states (12 atoms, 72 k-points, 576-point k-mesh for the density of states, spin-polarised): 24 s on 16 vCPUs (AMD EPYC).", "r²SCAN+rVV10+SOC single point with density of states (12 atoms, 72 k-points, 576-point k-mesh for the density of states): 62 s on 16 vCPUs (AMD EPYC).", "Together these used 4.8 vCPU-hours."]}}